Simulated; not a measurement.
{"formula": "Mg8Zn2Ga3", "space_group": "Cmmm", "property": "optical response and colour of a metal", "method": {"name": "r²SCAN", "program": "dft", "known_error": "In our tests on 21 metals, its reflectance near 633 nm missed the measured one by 4 percentage points in the median, but by 19 to 28 in copper, TiN and AuAl₂, and in an earlier test by 38 in VN."}, "notes": ["The spectrum is that of independent particles, without local fields or spin–orbit coupling. The free electrons' damping isn't calculated, but taken as 0.1 eV. The transitions between bands are smeared by 0.1 eV, and their lifetimes, which would smooth peaks and dips, are left out.", "A reflectance is a flat surface's at normal incidence, and the colour is that of its mirror reflection in daylight. They and ε are means over polarisations. The film is free-standing and has that mean ε, and the sunlight is AM1.5G. The sphere is far smaller than the wavelength, and a value for a range is a mean over photon energy. The dip is the lowest clear local minimum from 390 to 750 nm, and its place is only rough.", "The lowest plasmon is taken as the first energy at which ε₁ rises through zero with an ε₂ under 2, or under 5 if that zero is sharp. The strongest peak of energy loss can lie far higher. Over 8 eV ε₁ often grazes zero, so the plasmon can be many eV wide, and another zero could have counted. Its energy hasn't been tested against measurement."], "values": {"unscreened_plasma_energy_of_free_electrons_eV": 4.99, "least_unscreened_plasma_energy_over_polarisations_eV": 4.42, "polarisation_of_plasmon_and_onset": "along c", "lowest_plasmon_eV": 11.83, "interband_onset_eV": null, "reflectance_percent": {"450 nm": 72, "550 nm": 69, "633 nm": 72, "650 nm": 72}, "permittivity_at_633_nm": {"ε1": -18, "ε2": 24}, "dip_in_reflectance": {"wavelength_nm": 520, "reflectance_percent": 67}, "interband_ε2": {"0.5 eV": 136, "0.75 eV": 65, "1 eV": 41, "1.25 eV": 33, "1.5 eV": 31, "2 eV": 22, "3 eV": 11, "5 eV": 2.0}, "plasmonic_quality_−ε1/ε2_at_633_nm": 0.75, "colour_CIELAB": {"L*": 87, "a*": 4, "b*": -1, "C*": 4}, "sunlight_absorbed_by_an_opaque_piece_percent": 26, "daylight_through_a_10_nm_film_percent": 20, "width_of_hyperbolic_range_eV": 0.0, "absorption_of_a_small_sphere_in_water_um2_per_um3": {"400 to 700 nm": 11, "700 to 1350 nm": 3.4}, "mean_interband_ε2_from_800_to_2500_nm": 53}, "structure": {"cell": {"a": 9.212, "b": 12.796, "c": 4.627}, "sites": [["Mg", "4i", 0, 0.1292, 0], ["Mg", "4i", 0, 0.37, 0], ["Mg", "8q", 0.2403, 0.1281, 0.5], ["Zn", "4j", 0, 0.2552, 0.5], ["Ga", "2c", 0.5, 0, 0.5], ["Ga", "4g", 0.2456, 0, 0]], "relaxed_in": "r²SCAN", "starting_structure": "a calculated one from the Alexandria database"}, "ground_state": {"method": "r²SCAN", "program": "dft", "energy_above_hull_meV_per_atom": 104, "magnetic_order": "none"}, "notes_on_the_results": {"notes": ["The free electrons' plasma energy is 4.99 eV (5.0 along a, 4.4 along b and 5.5 along c). The plasmon is given for light polarised along c, where the crystal conducts best. With the transitions between bands, the lowest plasmon lies at 11.83 eV, where that polarisation's ε₁ rises through zero and ε₂, with the free electrons' part, is 0.16.", "For light polarised along c, the ε₂ of the transitions between bands is already over 1 at 0.3 eV, the lowest energy that is looked at, so no onset is given. A clear window, in which it stays under 1 just above the plasmon, is looked for only where the plasmon lies under 5 eV.", "At 633 nm, depending on the polarisation, it reflects 72% along a, 70% along b and 75% along c, a contrast of 4 points by the unrounded values.", "The absorption of a small sphere of it in water has no strong, clear peak between 0.5 and 5 eV, but rises to 160 μm² per μm³ by 5 eV. The sphere's plasmon needs ε₁ near −3.5 and a small ε₂."]}, "run_times": {"this_property": ["r²SCAN single point with independent-particle optics (13 atoms, 240 k-points, 120-point k-mesh for the optics, 152 bands, k·p interpolation between the k-points): 4.7 min on 4 vCPUs (Intel Xeon)."]}}